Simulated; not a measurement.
{"material": "amorphous Ta₀.₇Y₀.₃O₂.₂ on 4H-SiC", "family": "amorphous insulators on GaN and silicon carbide", "design": {"channel": "4H-SiC", "host": "Ta", "guest": "Y", "share": 0.3, "nitrogen": 0}, "what": "one periodic stack of amorphous Ta₀.₇Y₀.₃O₂.₂ and 4H-SiC(0001), with two interfaces", "formula": "Ta21Y9C120H24O78Si120", "method": "Quenched from the melt with the learned potential PET-MAD, and partly relaxed in r²SCAN with the channel's inner planes held. The barriers use this stack's line-up, HSE06 edges for the channel, and dielectric-dependent PBE0 edges for the vibrating glass. The channel is two mirrored halves, whose backs are capped with hydrogen and face each other across a gap.", "check_against_measurements": {"summary": "Barriers for holes were compared with 18 photoemission values from three groups, mostly of simple oxides on GaN. A change of insulator within one group's values was 0.63 eV off, against 1.03 eV for predicting no change, but among the metal oxides alone it was hardly better than predicting no change. Barriers for electrons failed the same check (1.6 eV off, no better than no change), and oxynitrides, the interface's own dipole and the other properties are unchecked.", "properties": {"barrier for holes": {"bar": "missed, with an error in a change of 0.63 eV, where 0.5 was allowed and predicting no change gives 1.03", "least_change_taken_as_resolved": "0.65 eV"}}, "failed": {"barrier for electrons": "an error in a change of 1.63 eV, against a bar of 0.50 and 1.60 for predicting no change"}}, "known_limit": "Against 12 measured cases on GaN and SiC, ten of this method's conduction edges were within about 0.8 eV, as often high as low. MgO's was about 3 eV too low, and that of an oxide of Al and Ti 1.5 eV too high. So a change in the barrier for electrons between insulators was no better than predicting none.", "caveats": ["By our own rule, a cell is partly crystallised if its cations' strongest Bragg peak is over half a perfect crystal's. Glassy ones have 0.15 to 0.4 of it, and some lie between.", "The hybrid's gaps of these glasses can miss those of real films by about 2 eV either way. Silica's is 9.9 eV against a measured 8.9 (Afanas'ev and Stesmans, 2000), and MgO's barriers on GaN are 2.3 eV for holes and 0.1 for electrons, against a measured 1.2 and 2.8 (Supardan and colleagues, 2019)."], "quench_ps": 13.8, "partly_crystallised": false, "strongest_bragg_peak_of_the_cations": 0.242, "barriers_ev": {"electrons": 1.194, "holes": 1.523}, "r2scan_gap_at_one_k_point_ev": 2.061, "largest_force_left_ev_angstrom": 0.417, "structure_from_learned_potential": {"lattice_angstrom": [[9.228, 5.328, 0.0], [-9.228, 5.328, 0.0], [0.0, 0.0, 45.71]], "sites_fractional": [["Si", 0.996, 0.5029, 0.5994], ["Si", 0.166, 0.8404, 0.6032], ["Si", 0.0008, 0.0063, 0.602], ["Si", 0.1648, 0.336, 0.6], ["Si", 0.3315, 0.669, 0.6024], ["Si", 0.336, 0.1738, 0.6013], ["Si", 0.4983, 0.5023, 0.5986], ["Si", 0.6665, 0.8353, 0.5983], ["Si", 0.5005, 0.0043, 0.5997], ["Si", 0.6652, 0.3385, 0.5994], ["Si", 0.8328, 0.6719, 0.5977], ["Si", 0.8317, 0.1684, 0.5985], ["C", 0.1654, 0.6712, 0.5879], ["C", 0.3337, 0.0049, 0.5875], ["C", 0.1681, 0.17, 0.5868], ["C", 0.3314, 0.5031, 0.5865], ["C", 0.4984, 0.8355, 0.5864], ["C", 0.499, 0.3356, 0.5855], ["C", 0.6651, 0.669, 0.5854], ["C", 0.8341, 0.0023, 0.5857], ["C", 0.666, 0.1711, 0.5859], ["C", 0.8312, 0.5033, 0.5851], ["C", 0.0005, 0.8392, 0.5869], ["C", 0.9985, 0.3365, 0.586], ["Si", 0.1666, 0.6679, 0.5456], ["Si", 0.333, 0.0008, 0.5453], ["Si", 0.1671, 0.167, 0.5451], ["Si", 0.3326, 0.5005, 0.5449], ["Si", 0.4991, 0.8334, 0.5448], ["Si", 0.4993, 0.333, 0.5444], ["Si", 0.6663, 0.667, 0.544], ["Si", 0.8339, 0.0003, 0.5445], ["Si", 0.6663, 0.1674, 0.5445], ["Si", 0.833, 0.5004, 0.5441], ["Si", 0.0007, 0.8349, 0.5451], ["Si", 1.0, 0.3341, 0.5445], ["C", 0.1667, 0.5, 0.5308], ["C", 0.3333, 0.8333, 0.5308], ["C", 0.1667, 1.0, 0.5308], ["C", 0.3333, 0.3333, 0.5308], ["C", 0.5, 0.6667, 0.5308], ["C", 0.5, 0.1667, 0.5308], ["C", 0.6667, 0.5, 0.5308], ["C", 0.8333, 0.8333, 0.5308], ["C", 0.6667, 1.0, 0.5308], ["C", 0.8333, 0.3333, 0.5308], ["C", 0.0, 0.6667, 0.5308], ["C", 0.0, 0.1667, 0.5308], ["Si", 0.1667, 0.5, 0.4894], ["Si", 0.3333, 0.8333, 0.4894], ["Si", 0.1667, 1.0, 0.4894], ["Si", 0.3333, 0.3333, 0.4894], ["Si", 0.5, 0.6667, 0.4894], ["Si", 0.5, 0.1667, 0.4894], ["Si", 0.6667, 0.5, 0.4894], ["Si", 0.8333, 0.8333, 0.4894], ["Si", 0.6667, 1.0, 0.4894], ["Si", 0.8333, 0.3333, 0.4894], ["Si", 0.0, 0.6667, 0.4894], ["Si", 0.0, 0.1667, 0.4894], ["C", 0.1667, 0.6667, 0.4756], ["C", 0.3333, 0.0, 0.4756], ["C", 0.1667, 0.1667, 0.4756], ["C", 0.3333, 0.5, 0.4756], ["C", 0.5, 0.8333, 0.4756], ["C", 0.5, 0.3333, 0.4756], ["C", 0.6667, 0.6667, 0.4756], ["C", 0.8333, 0.0, 0.4756], ["C", 0.6667, 0.1667, 0.4756], ["C", 0.8333, 0.5, 0.4756], ["C", 0.0, 0.8333, 0.4756], ["C", 0.0, 0.3333, 0.4756], ["Si", 0.1667, 0.6667, 0.4343], ["Si", 0.3333, 0.0, 0.4343], ["Si", 0.1667, 0.1667, 0.4343], ["Si", 0.3333, 0.5, 0.4343], ["Si", 0.5, 0.8333, 0.4343], ["Si", 0.5, 0.3333, 0.4343], ["Si", 0.6667, 0.6667, 0.4343], ["Si", 0.8333, 0.0, 0.4343], ["Si", 0.6667, 0.1667, 0.4343], ["Si", 0.8333, 0.5, 0.4343], ["Si", 0.0, 0.8333, 0.4343], ["Si", 0.0, 0.3333, 0.4343], ["C", 1.0, 0.5, 0.4206], ["C", 0.1667, 0.8333, 0.4206], ["C", 0.0, 0.0, 0.4206], ["C", 0.1667, 0.3333, 0.4206], ["C", 0.3333, 0.6667, 0.4206], ["C", 0.3333, 0.1667, 0.4206], ["C", 0.5, 0.5, 0.4206], ["C", 0.6667, 0.8333, 0.4206], ["C", 0.5, 1.0, 0.4206], ["C", 0.6667, 0.3333, 0.4206], ["C", 0.8333, 0.6667, 0.4206], ["C", 0.8333, 0.1667, 0.4206], ["Si", 1.0, 0.5, 0.3792], ["Si", 0.1667, 0.8333, 0.3792], ["Si", 0.0, 0.0, 0.3792], ["Si", 0.1667, 0.3333, 0.3792], ["Si", 0.3333, 0.6667, 0.3792], ["Si", 0.3333, 0.1667, 0.3792], ["Si", 0.5, 0.5, 0.3792], ["Si", 0.6667, 0.8333, 0.3792], ["Si", 0.5, 1.0, 0.3792], ["Si", 0.6667, 0.3333, 0.3792], ["Si", 0.8333, 0.6667, 0.3792], ["Si", 0.8333, 0.1667, 0.3792], ["C", 0.1667, 0.6667, 0.3654], ["C", 0.3333, 0.0, 0.3654], ["C", 0.1667, 0.1667, 0.3654], ["C", 0.3333, 0.5, 0.3654], ["C", 0.5, 0.8333, 0.3654], ["C", 0.5, 0.3333, 0.3654], ["C", 0.6667, 0.6667, 0.3654], ["C", 0.8333, 0.0, 0.3654], ["C", 0.6667, 0.1667, 0.3654], ["C", 0.8333, 0.5, 0.3654], ["C", 0.0, 0.8333, 0.3654], ["C", 0.0, 0.3333, 0.3654], ["H", 0.1667, 0.6667, 0.342], ["H", 0.3333, 0.0, 0.342], ["H", 0.1667, 0.1667, 0.342], ["H", 0.3333, 0.5, 0.342], ["H", 0.5, 0.8333, 0.342], ["H", 0.5, 0.3333, 0.342], ["H", 0.6667, 0.6667, 0.342], ["H", 0.8333, 0.0, 0.342], ["H", 0.6667, 0.1667, 0.342], ["H", 0.8333, 0.5, 0.342], ["H", 0.0, 0.8333, 0.342], ["H", 0.0, 0.3333, 0.342], ["Si", 0.0022, 0.4987, 0.0016], ["Si", 0.1718, 0.8349, 0.0003], ["Si", 0.9965, 0.9981, 0.9996], ["Si", 0.168, 0.3347, 0.0006], ["Si", 0.333, 0.666, 0.9992], ["Si", 0.3342, 0.1701, 0.0004], ["Si", 0.5009, 0.5021, 0.0003], ["Si", 0.6702, 0.8327, 0.0002], ["Si", 0.5046, 0.0035, 0.9984], ["Si", 0.6695, 0.3356, 0.9992], ["Si", 0.8347, 0.6657, 0.9999], ["Si", 0.8346, 0.1674, 0.9995], ["C", 0.1687, 0.6676, 0.014], ["C", 0.3367, 0.0033, 0.013], ["C", 0.1649, 0.1656, 0.0131], ["C", 0.3344, 0.501, 0.0139], ["C", 0.5011, 0.8335, 0.0124], ["C", 0.5023, 0.3354, 0.0134], ["C", 0.6684, 0.6658, 0.014], ["C", 0.8334, 0.0001, 0.014], ["C", 0.6684, 0.1694, 0.0134], ["C", 0.8351, 0.5004, 0.0136], ["C", 0.0021, 0.8335, 0.0128], ["C", 0.0019, 0.3324, 0.0143], ["Si", 0.1673, 0.667, 0.0552], ["Si", 0.3343, 0.0008, 0.0548], ["Si", 0.1659, 0.1663, 0.0549], ["Si", 0.3336, 0.5005, 0.0552], ["Si", 0.5002, 0.8334, 0.0544], ["Si", 0.5007, 0.3337, 0.055], ["Si", 0.6668, 0.6664, 0.0552], ["Si", 0.8332, 0.0001, 0.0551], ["Si", 0.6668, 0.1671, 0.0547], ["Si", 0.8332, 0.4998, 0.0551], ["Si", 0.0002, 0.8333, 0.0548], ["Si", 0.0002, 0.3328, 0.0553], ["C", 0.1667, 0.5, 0.0687], ["C", 0.3333, 0.8333, 0.0687], ["C", 0.1667, 1.0, 0.0687], ["C", 0.3333, 0.3333, 0.0687], ["C", 0.5, 0.6667, 0.0687], ["C", 0.5, 0.1667, 0.0687], ["C", 0.6667, 0.5, 0.0687], ["C", 0.8333, 0.8333, 0.0687], ["C", 0.6667, 1.0, 0.0687], ["C", 0.8333, 0.3333, 0.0687], ["C", 0.0, 0.6667, 0.0687], ["C", 0.0, 0.1667, 0.0687], ["Si", 0.1667, 0.5, 0.1102], ["Si", 0.3333, 0.8333, 0.1102], ["Si", 0.1667, 1.0, 0.1102], ["Si", 0.3333, 0.3333, 0.1102], ["Si", 0.5, 0.6667, 0.1102], ["Si", 0.5, 0.1667, 0.1102], ["Si", 0.6667, 0.5, 0.1102], ["Si", 0.8333, 0.8333, 0.1102], ["Si", 0.6667, 1.0, 0.1102], ["Si", 0.8333, 0.3333, 0.1102], ["Si", 0.0, 0.6667, 0.1102], ["Si", 0.0, 0.1667, 0.1102], ["C", 0.1667, 0.6667, 0.124], ["C", 0.3333, 0.0, 0.124], ["C", 0.1667, 0.1667, 0.124], ["C", 0.3333, 0.5, 0.124], ["C", 0.5, 0.8333, 0.124], ["C", 0.5, 0.3333, 0.124], ["C", 0.6667, 0.6667, 0.124], ["C", 0.8333, 0.0, 0.124], ["C", 0.6667, 0.1667, 0.124], ["C", 0.8333, 0.5, 0.124], ["C", 0.0, 0.8333, 0.124], ["C", 0.0, 0.3333, 0.124], ["Si", 0.1667, 0.6667, 0.1653], ["Si", 0.3333, 0.0, 0.1653], ["Si", 0.1667, 0.1667, 0.1653], ["Si", 0.3333, 0.5, 0.1653], ["Si", 0.5, 0.8333, 0.1653], ["Si", 0.5, 0.3333, 0.1653], ["Si", 0.6667, 0.6667, 0.1653], ["Si", 0.8333, 0.0, 0.1653], ["Si", 0.6667, 0.1667, 0.1653], ["Si", 0.8333, 0.5, 0.1653], ["Si", 0.0, 0.8333, 0.1653], ["Si", 0.0, 0.3333, 0.1653], ["C", 1.0, 0.5, 0.1789], ["C", 0.1667, 0.8333, 0.1789], ["C", 0.0, 0.0, 0.1789], ["C", 0.1667, 0.3333, 0.1789], ["C", 0.3333, 0.6667, 0.1789], ["C", 0.3333, 0.1667, 0.1789], ["C", 0.5, 0.5, 0.1789], ["C", 0.6667, 0.8333, 0.1789], ["C", 0.5, 1.0, 0.1789], ["C", 0.6667, 0.3333, 0.1789], ["C", 0.8333, 0.6667, 0.1789], ["C", 0.8333, 0.1667, 0.1789], ["Si", 1.0, 0.5, 0.2203], ["Si", 0.1667, 0.8333, 0.2203], ["Si", 0.0, 0.0, 0.2203], ["Si", 0.1667, 0.3333, 0.2203], ["Si", 0.3333, 0.6667, 0.2203], ["Si", 0.3333, 0.1667, 0.2203], ["Si", 0.5, 0.5, 0.2203], ["Si", 0.6667, 0.8333, 0.2203], ["Si", 0.5, 1.0, 0.2203], ["Si", 0.6667, 0.3333, 0.2203], ["Si", 0.8333, 0.6667, 0.2203], ["Si", 0.8333, 0.1667, 0.2203], ["C", 0.1667, 0.6667, 0.2341], ["C", 0.3333, 0.0, 0.2341], ["C", 0.1667, 0.1667, 0.2341], ["C", 0.3333, 0.5, 0.2341], ["C", 0.5, 0.8333, 0.2341], ["C", 0.5, 0.3333, 0.2341], ["C", 0.6667, 0.6667, 0.2341], ["C", 0.8333, 0.0, 0.2341], ["C", 0.6667, 0.1667, 0.2341], ["C", 0.8333, 0.5, 0.2341], ["C", 0.0, 0.8333, 0.2341], ["C", 0.0, 0.3333, 0.2341], ["H", 0.1667, 0.6667, 0.2575], ["H", 0.3333, 0.0, 0.2575], ["H", 0.1667, 0.1667, 0.2575], ["H", 0.3333, 0.5, 0.2575], ["H", 0.5, 0.8333, 0.2575], ["H", 0.5, 0.3333, 0.2575], ["H", 0.6667, 0.6667, 0.2575], ["H", 0.8333, 0.0, 0.2575], ["H", 0.6667, 0.1667, 0.2575], ["H", 0.8333, 0.5, 0.2575], ["H", 0.0, 0.8333, 0.2575], ["H", 0.0, 0.3333, 0.2575], ["Ta", 0.695, 0.6591, 0.8328], ["O", 0.0075, 0.0243, 0.6376], ["O", 0.5299, 0.5794, 0.7352], ["O", 0.3507, 0.1933, 0.6384], ["O", 0.9405, 0.1667, 0.8501], ["Ta", 0.8373, 0.5329, 0.6583], ["O", 0.3074, 0.4861, 0.9172], ["O", 0.8297, 0.6597, 0.9637], ["O", 0.1389, 0.9231, 0.7178], ["Ta", 0.9971, 0.2176, 0.6652], ["O", 0.8237, 0.4862, 0.9082], ["O", 0.1223, 0.6308, 0.9148], ["O", 0.2273, 0.7107, 0.7104], ["O", 0.5156, 0.3783, 0.9173], ["Y", 0.6802, 0.9924, 0.7298], ["O", 0.0036, 0.3299, 0.9123], ["O", 0.1813, 0.1783, 0.7467], ["O", 0.3802, 0.0744, 0.7684], ["O", 0.4026, 0.4654, 0.6864], ["O", 0.4538, 0.3547, 0.7629], ["O", 0.8664, 0.9026, 0.8311], ["O", 0.0917, 0.1556, 0.6889], ["O", 0.6644, 0.3546, 0.6356], ["Ta", 0.6411, 0.965, 0.6583], ["O", 0.8287, 0.6325, 0.7428], ["O", 0.8354, 0.1694, 0.9645], ["O", 0.1477, 0.1001, 0.8552], ["O", 0.9677, 0.4973, 0.6353], ["Y", 0.5121, 0.2731, 0.8011], ["Ta", 0.6973, 0.6861, 0.7574], ["Y", 0.7386, 0.9725, 0.8643], ["Ta", 0.708, 0.5061, 0.9335], ["O", 0.5129, 0.0107, 0.9631], ["Ta", 0.37, 0.3678, 0.7289], ["O", 0.1409, 0.0317, 0.7989], ["Y", 0.6789, 0.1266, 0.9314], ["O", 0.6129, 0.725, 0.7949], ["O", 0.1487, 0.3299, 0.6356], ["Ta", 0.4163, 0.9903, 0.8664], ["O", 0.0111, 0.4895, 0.9661], ["Ta", 0.8985, 0.5557, 0.7804], ["O", 0.519, 0.0122, 0.636], ["Ta", 0.1927, 0.0037, 0.7608], ["O", 0.2061, 0.2026, 0.9093], ["O", 0.0438, 0.3888, 0.6828], ["Ta", 0.226, 0.8365, 0.9244], ["O", 0.4947, 0.5002, 0.964], ["Ta", 0.1256, 0.4743, 0.9361], ["O", 0.8776, 0.2038, 0.7351], ["Ta", 0.1313, 0.0085, 0.8904], ["Y", 0.1344, 0.3127, 0.8732], ["O", 0.5625, 0.4654, 0.828], ["O", 0.9928, 0.5347, 0.7466], ["O", 0.5267, 0.9095, 0.7667], ["O", 0.3274, 0.6472, 0.8048], ["Ta", 0.0478, 0.2663, 0.7533], ["Ta", 0.4826, 0.3665, 0.6653], ["O", 0.2243, 0.4216, 0.7328], ["Y", 0.2696, 0.5751, 0.6808], ["O", 0.1816, 0.3476, 0.964], ["O", 0.0283, 0.8408, 0.9189], ["Ta", 0.3435, 0.3329, 0.9369], ["Y", 0.9987, 0.6131, 0.8688], ["O", 0.607, 0.7357, 0.8575], ["O", 0.6672, 0.4575, 0.6835], ["O", 0.0118, 0.5751, 0.8158], ["O", 0.1276, 0.5055, 0.8582], ["O", 0.3322, 0.1951, 0.9647], ["O", 0.6044, 0.0782, 0.8836], ["O", 0.8248, 0.1556, 0.6344], ["O", 0.3319, 0.6677, 0.6376], ["O", 0.0972, 0.7926, 0.7657], ["O", 0.6779, 0.3517, 0.9627], ["O", 0.9588, 0.6493, 0.6877], ["O", 0.8315, 0.6523, 0.857], ["O", 0.9757, 0.9837, 0.9637], ["O", 0.804, 0.6639, 0.7945], ["O", 0.3854, 0.2324, 0.6985], ["O", 0.7981, 0.0786, 0.6843], ["O", 0.5015, 0.4953, 0.6341], ["O", 0.4141, 0.8595, 0.8408], ["Ta", 0.0689, 0.7108, 0.7244], ["O", 0.0531, 0.3958, 0.7819], ["O", 0.8269, 0.6665, 0.6344], ["Y", 0.1716, 0.0177, 0.6708], ["O", 0.9411, 0.9913, 0.8977], ["O", 0.776, 0.8686, 0.7427], ["O", 0.181, 0.8544, 0.8746], ["O", 0.3947, 0.8391, 0.9119], ["Ta", 0.0127, 0.082, 0.8202], ["Ta", 0.8471, 0.8725, 0.9323], ["O", 0.6685, 0.837, 0.6348], ["O", 0.1664, 0.8623, 0.6381], ["O", 0.3228, 0.6543, 0.9632], ["Ta", 0.5195, 0.8376, 0.8031], ["O", 0.4326, 0.1313, 0.8424], ["O", 0.9605, 0.1207, 0.7836], ["O", 0.1851, 0.3373, 0.8248], ["O", 0.71, 0.9348, 0.9174], ["O", 0.3166, 0.0388, 0.9096], ["O", 0.6691, 0.9958, 0.8205], ["Ta", 0.155, 0.4958, 0.8162], ["O", 0.6799, 0.8208, 0.9647], ["Y", 0.5016, 0.7191, 0.9292], ["O", 0.7409, 0.3787, 0.787], ["O", 0.5345, 0.8692, 0.6905], ["O", 0.1912, 0.8374, 0.9646], ["O", 0.7025, 0.6796, 0.9189]]}, "structure_after_r2scan": {"lattice_angstrom": [[9.228, 5.328, 0.0], [-9.228, 5.328, 0.0], [0.0, 0.0, 45.71]], "sites_fractional": [["Si", 0.9973, 0.501, 0.599], ["Si", 0.1668, 0.8382, 0.6022], ["Si", 0.002, 0.0052, 0.6014], ["Si", 0.1666, 0.3355, 0.6], ["Si", 0.3323, 0.6677, 0.6012], ["Si", 0.3368, 0.1714, 0.6004], ["Si", 0.4986, 0.5004, 0.5984], ["Si", 0.6662, 0.8333, 0.5981], ["Si", 0.5014, 0.0029, 0.5995], ["Si", 0.6659, 0.337, 0.5987], ["Si", 0.8337, 0.6706, 0.5976], ["Si", 0.8318, 0.1667, 0.5986], ["C", 0.1657, 0.6694, 0.5873], ["C", 0.3346, 0.003, 0.587], ["C", 0.169, 0.1694, 0.5866], ["C", 0.3324, 0.5016, 0.5861], ["C", 0.4992, 0.8347, 0.586], ["C", 0.4997, 0.3345, 0.5851], ["C", 0.6657, 0.6674, 0.5854], ["C", 0.8341, 0.0008, 0.5857], ["C", 0.6669, 0.17, 0.5858], ["C", 0.8325, 0.5025, 0.5849], ["C", 0.0008, 0.8379, 0.5866], ["C", 0.9992, 0.3346, 0.5861], ["Si", 0.1665, 0.6674, 0.5453], ["Si", 0.3334, 0.0004, 0.5451], ["Si", 0.1673, 0.167, 0.545], ["Si", 0.3327, 0.5, 0.5448], ["Si", 0.4993, 0.8333, 0.5447], ["Si", 0.4994, 0.3329, 0.5442], ["Si", 0.6663, 0.6668, 0.5441], ["Si", 0.8339, 1.0, 0.5445], ["Si", 0.6665, 0.1672, 0.5444], ["Si", 0.8332, 0.5003, 0.544], ["Si", 0.0005, 0.8346, 0.545], ["Si", 1.0, 0.3335, 0.5446], ["C", 0.1667, 0.5, 0.5308], ["C", 0.3333, 0.8333, 0.5308], ["C", 0.1667, 1.0, 0.5308], ["C", 0.3333, 0.3333, 0.5308], ["C", 0.5, 0.6667, 0.5308], ["C", 0.5, 0.1667, 0.5308], ["C", 0.6667, 0.5, 0.5308], ["C", 0.8333, 0.8333, 0.5308], ["C", 0.6667, 1.0, 0.5308], ["C", 0.8333, 0.3333, 0.5308], ["C", 0.0, 0.6667, 0.5308], ["C", 0.0, 0.1667, 0.5308], ["Si", 0.1667, 0.5, 0.4894], ["Si", 0.3333, 0.8333, 0.4894], ["Si", 0.1667, 1.0, 0.4894], ["Si", 0.3333, 0.3333, 0.4894], ["Si", 0.5, 0.6667, 0.4894], ["Si", 0.5, 0.1667, 0.4894], ["Si", 0.6667, 0.5, 0.4894], ["Si", 0.8333, 0.8333, 0.4894], ["Si", 0.6667, 1.0, 0.4894], ["Si", 0.8333, 0.3333, 0.4894], ["Si", 0.0, 0.6667, 0.4894], ["Si", 0.0, 0.1667, 0.4894], ["C", 0.1667, 0.6667, 0.4756], ["C", 0.3333, 0.0, 0.4756], ["C", 0.1667, 0.1667, 0.4756], ["C", 0.3333, 0.5, 0.4756], ["C", 0.5, 0.8333, 0.4756], ["C", 0.5, 0.3333, 0.4756], ["C", 0.6667, 0.6667, 0.4756], ["C", 0.8333, 0.0, 0.4756], ["C", 0.6667, 0.1667, 0.4756], ["C", 0.8333, 0.5, 0.4756], ["C", 0.0, 0.8333, 0.4756], ["C", 0.0, 0.3333, 0.4756], ["Si", 0.1667, 0.6667, 0.4343], ["Si", 0.3333, 0.0, 0.4343], ["Si", 0.1667, 0.1667, 0.4343], ["Si", 0.3333, 0.5, 0.4343], ["Si", 0.5, 0.8333, 0.4343], ["Si", 0.5, 0.3333, 0.4343], ["Si", 0.6667, 0.6667, 0.4343], ["Si", 0.8333, 0.0, 0.4343], ["Si", 0.6667, 0.1667, 0.4343], ["Si", 0.8333, 0.5, 0.4343], ["Si", 0.0, 0.8333, 0.4343], ["Si", 0.0, 0.3333, 0.4343], ["C", 1.0, 0.5, 0.4206], ["C", 0.1667, 0.8333, 0.4206], ["C", 0.0, 0.0, 0.4206], ["C", 0.1667, 0.3333, 0.4206], ["C", 0.3333, 0.6667, 0.4206], ["C", 0.3333, 0.1667, 0.4206], ["C", 0.5, 0.5, 0.4206], ["C", 0.6667, 0.8333, 0.4206], ["C", 0.5, 1.0, 0.4206], ["C", 0.6667, 0.3333, 0.4206], ["C", 0.8333, 0.6667, 0.4206], ["C", 0.8333, 0.1667, 0.4206], ["Si", 1.0, 0.5, 0.3792], ["Si", 0.1667, 0.8333, 0.3792], ["Si", 0.0, 0.0, 0.3792], ["Si", 0.1667, 0.3333, 0.3792], ["Si", 0.3333, 0.6667, 0.3792], ["Si", 0.3333, 0.1667, 0.3792], ["Si", 0.5, 0.5, 0.3792], ["Si", 0.6667, 0.8333, 0.3792], ["Si", 0.5, 1.0, 0.3792], ["Si", 0.6667, 0.3333, 0.3792], ["Si", 0.8333, 0.6667, 0.3792], ["Si", 0.8333, 0.1667, 0.3792], ["C", 0.1667, 0.6667, 0.3654], ["C", 0.3333, 0.0, 0.3654], ["C", 0.1667, 0.1667, 0.3654], ["C", 0.3333, 0.5, 0.3654], ["C", 0.5, 0.8333, 0.3654], ["C", 0.5, 0.3333, 0.3654], ["C", 0.6667, 0.6667, 0.3654], ["C", 0.8333, 0.0, 0.3654], ["C", 0.6667, 0.1667, 0.3654], ["C", 0.8333, 0.5, 0.3654], ["C", 0.0, 0.8333, 0.3654], ["C", 0.0, 0.3333, 0.3654], ["H", 0.1667, 0.6667, 0.342], ["H", 0.3333, 0.0, 0.342], ["H", 0.1667, 0.1667, 0.342], ["H", 0.3333, 0.5, 0.342], ["H", 0.5, 0.8333, 0.342], ["H", 0.5, 0.3333, 0.342], ["H", 0.6667, 0.6667, 0.342], ["H", 0.8333, 0.0, 0.342], ["H", 0.6667, 0.1667, 0.342], ["H", 0.8333, 0.5, 0.342], ["H", 0.0, 0.8333, 0.342], ["H", 0.0, 0.3333, 0.342], ["Si", 0.0005, 0.4958, 0.0009], ["Si", 0.1662, 0.8312, 0.0023], ["Si", 0.9958, 0.9956, 0.9997], ["Si", 0.166, 0.3312, 0.0004], ["Si", 0.3307, 0.6643, 0.9994], ["Si", 0.3328, 0.1668, 0.0013], ["Si", 0.4991, 0.4997, 0.0005], ["Si", 0.6684, 0.8303, 0.0001], ["Si", 0.4937, 0.9963, 0.9987], ["Si", 0.6674, 0.3337, 0.9998], ["Si", 0.8339, 0.6646, 0.9998], ["Si", 0.8267, 0.1612, 0.9978], ["C", 0.1659, 0.6639, 0.0144], ["C", 0.3322, 0.0001, 0.0142], ["C", 0.1635, 0.1634, 0.0133], ["C", 0.3322, 0.499, 0.0137], ["C", 0.4994, 0.8314, 0.0124], ["C", 0.5007, 0.3337, 0.0138], ["C", 0.6669, 0.6639, 0.0138], ["C", 0.8318, 0.9984, 0.0134], ["C", 0.6622, 0.1642, 0.0126], ["C", 0.8346, 0.499, 0.0134], ["C", 0.9984, 0.8313, 0.0137], ["C", 0.9971, 0.3274, 0.0132], ["Si", 0.1667, 0.6657, 0.0554], ["Si", 0.3338, 0.0005, 0.0553], ["Si", 0.1654, 0.1658, 0.055], ["Si", 0.3332, 0.5002, 0.0551], ["Si", 0.5, 0.833, 0.0545], ["Si", 0.5005, 0.3335, 0.0551], ["Si", 0.6667, 0.666, 0.0551], ["Si", 0.8331, 0.0001, 0.0547], ["Si", 0.6656, 0.1659, 0.0544], ["Si", 0.8336, 0.4999, 0.055], ["Si", 0.9992, 0.8328, 0.0552], ["Si", 0.9991, 0.3316, 0.0548], ["C", 0.1667, 0.5, 0.0687], ["C", 0.3333, 0.8333, 0.0687], ["C", 0.1667, 1.0, 0.0687], ["C", 0.3333, 0.3333, 0.0687], ["C", 0.5, 0.6667, 0.0687], ["C", 0.5, 0.1667, 0.0687], ["C", 0.6667, 0.5, 0.0687], ["C", 0.8333, 0.8333, 0.0687], ["C", 0.6667, 1.0, 0.0687], ["C", 0.8333, 0.3333, 0.0687], ["C", 0.0, 0.6667, 0.0687], ["C", 0.0, 0.1667, 0.0687], ["Si", 0.1667, 0.5, 0.1102], ["Si", 0.3333, 0.8333, 0.1102], ["Si", 0.1667, 1.0, 0.1102], ["Si", 0.3333, 0.3333, 0.1102], ["Si", 0.5, 0.6667, 0.1102], ["Si", 0.5, 0.1667, 0.1102], ["Si", 0.6667, 0.5, 0.1102], ["Si", 0.8333, 0.8333, 0.1102], ["Si", 0.6667, 1.0, 0.1102], ["Si", 0.8333, 0.3333, 0.1102], ["Si", 0.0, 0.6667, 0.1102], ["Si", 0.0, 0.1667, 0.1102], ["C", 0.1667, 0.6667, 0.124], ["C", 0.3333, 0.0, 0.124], ["C", 0.1667, 0.1667, 0.124], ["C", 0.3333, 0.5, 0.124], ["C", 0.5, 0.8333, 0.124], ["C", 0.5, 0.3333, 0.124], ["C", 0.6667, 0.6667, 0.124], ["C", 0.8333, 0.0, 0.124], ["C", 0.6667, 0.1667, 0.124], ["C", 0.8333, 0.5, 0.124], ["C", 0.0, 0.8333, 0.124], ["C", 0.0, 0.3333, 0.124], ["Si", 0.1667, 0.6667, 0.1653], ["Si", 0.3333, 0.0, 0.1653], ["Si", 0.1667, 0.1667, 0.1653], ["Si", 0.3333, 0.5, 0.1653], ["Si", 0.5, 0.8333, 0.1653], ["Si", 0.5, 0.3333, 0.1653], ["Si", 0.6667, 0.6667, 0.1653], ["Si", 0.8333, 0.0, 0.1653], ["Si", 0.6667, 0.1667, 0.1653], ["Si", 0.8333, 0.5, 0.1653], ["Si", 0.0, 0.8333, 0.1653], ["Si", 0.0, 0.3333, 0.1653], ["C", 1.0, 0.5, 0.1789], ["C", 0.1667, 0.8333, 0.1789], ["C", 0.0, 0.0, 0.1789], ["C", 0.1667, 0.3333, 0.1789], ["C", 0.3333, 0.6667, 0.1789], ["C", 0.3333, 0.1667, 0.1789], ["C", 0.5, 0.5, 0.1789], ["C", 0.6667, 0.8333, 0.1789], ["C", 0.5, 1.0, 0.1789], ["C", 0.6667, 0.3333, 0.1789], ["C", 0.8333, 0.6667, 0.1789], ["C", 0.8333, 0.1667, 0.1789], ["Si", 1.0, 0.5, 0.2203], ["Si", 0.1667, 0.8333, 0.2203], ["Si", 0.0, 0.0, 0.2203], ["Si", 0.1667, 0.3333, 0.2203], ["Si", 0.3333, 0.6667, 0.2203], ["Si", 0.3333, 0.1667, 0.2203], ["Si", 0.5, 0.5, 0.2203], ["Si", 0.6667, 0.8333, 0.2203], ["Si", 0.5, 1.0, 0.2203], ["Si", 0.6667, 0.3333, 0.2203], ["Si", 0.8333, 0.6667, 0.2203], ["Si", 0.8333, 0.1667, 0.2203], ["C", 0.1667, 0.6667, 0.2341], ["C", 0.3333, 0.0, 0.2341], ["C", 0.1667, 0.1667, 0.2341], ["C", 0.3333, 0.5, 0.2341], ["C", 0.5, 0.8333, 0.2341], ["C", 0.5, 0.3333, 0.2341], ["C", 0.6667, 0.6667, 0.2341], ["C", 0.8333, 0.0, 0.2341], ["C", 0.6667, 0.1667, 0.2341], ["C", 0.8333, 0.5, 0.2341], ["C", 0.0, 0.8333, 0.2341], ["C", 0.0, 0.3333, 0.2341], ["H", 0.1667, 0.6667, 0.2575], ["H", 0.3333, 0.0, 0.2575], ["H", 0.1667, 0.1667, 0.2575], ["H", 0.3333, 0.5, 0.2575], ["H", 0.5, 0.8333, 0.2575], ["H", 0.5, 0.3333, 0.2575], ["H", 0.6667, 0.6667, 0.2575], ["H", 0.8333, 0.0, 0.2575], ["H", 0.6667, 0.1667, 0.2575], ["H", 0.8333, 0.5, 0.2575], ["H", 0.0, 0.8333, 0.2575], ["H", 0.0, 0.3333, 0.2575], ["Ta", 0.7268, 0.6426, 0.8294], ["O", 0.0116, 0.026, 0.6371], ["O", 0.555, 0.5596, 0.7327], ["O", 0.3539, 0.1879, 0.6374], ["O", 0.9549, 0.1426, 0.851], ["Ta", 0.8435, 0.5324, 0.6578], ["O", 0.3135, 0.4733, 0.9177], ["O", 0.8339, 0.6653, 0.9632], ["O", 0.1644, 0.9145, 0.7169], ["Ta", 0.9998, 0.197, 0.6647], ["O", 0.8434, 0.4876, 0.9093], ["O", 0.1653, 0.6395, 0.9154], ["O", 0.232, 0.6897, 0.7041], ["O", 0.5241, 0.3717, 0.9177], ["Y", 0.6943, 0.9707, 0.7291], ["O", 0.0158, 0.3294, 0.9111], ["O", 0.1974, 0.1593, 0.7462], ["O", 0.4066, 0.0592, 0.7655], ["O", 0.4077, 0.4511, 0.6857], ["O", 0.4711, 0.3375, 0.7615], ["O", 0.8941, 0.8857, 0.8301], ["O", 0.1065, 0.1483, 0.6884], ["O", 0.6654, 0.3532, 0.635], ["Ta", 0.6446, 0.9637, 0.6577], ["O", 0.8592, 0.6174, 0.74], ["O", 0.8074, 0.1494, 0.9628], ["O", 0.1704, 0.0902, 0.8573], ["O", 0.9712, 0.4933, 0.635], ["Y", 0.5462, 0.2594, 0.7965], ["Ta", 0.7243, 0.6684, 0.7544], ["Y", 0.7553, 0.9499, 0.8624], ["Ta", 0.719, 0.498, 0.9335], ["O", 0.4708, 0.9829, 0.9628], ["Ta", 0.3858, 0.3552, 0.7278], ["O", 0.1709, 0.0203, 0.7989], ["Y", 0.644, 0.0675, 0.9285], ["O", 0.6457, 0.7074, 0.7914], ["O", 0.1555, 0.333, 0.6358], ["Ta", 0.4296, 0.9716, 0.86], ["O", 0.0116, 0.4855, 0.9652], ["Ta", 0.9349, 0.5442, 0.7783], ["O", 0.5208, 0.0103, 0.6357], ["Ta", 0.2175, 0.9897, 0.7602], ["O", 0.2191, 0.1879, 0.9105], ["O", 0.0358, 0.3651, 0.6824], ["Ta", 0.2713, 0.8395, 0.9321], ["O", 0.4947, 0.4993, 0.964], ["Ta", 0.131, 0.4679, 0.9364], ["O", 0.8928, 0.1792, 0.7358], ["Ta", 0.1576, 0.9923, 0.8922], ["Y", 0.1429, 0.2958, 0.8739], ["O", 0.5975, 0.4499, 0.8241], ["O", 0.0276, 0.5254, 0.7442], ["O", 0.5431, 0.8778, 0.7663], ["O", 0.355, 0.615, 0.8034], ["Ta", 0.0643, 0.2469, 0.7539], ["Ta", 0.4922, 0.3587, 0.6637], ["O", 0.2381, 0.4028, 0.7333], ["Y", 0.261, 0.5425, 0.6753], ["O", 0.1822, 0.3411, 0.9639], ["O", 0.0667, 0.8181, 0.9167], ["Ta", 0.3503, 0.3239, 0.9375], ["Y", 0.0327, 0.6187, 0.8713], ["O", 0.6212, 0.7181, 0.8493], ["O", 0.6758, 0.4526, 0.6831], ["O", 0.0461, 0.5705, 0.8139], ["O", 0.1455, 0.4942, 0.858], ["O", 0.3366, 0.1873, 0.9655], ["O", 0.6128, 0.0526, 0.8797], ["O", 0.8235, 0.1512, 0.6346], ["O", 0.3345, 0.6656, 0.6362], ["O", 0.1222, 0.7794, 0.7641], ["O", 0.6791, 0.3535, 0.9638], ["O", 0.97, 0.6532, 0.6859], ["O", 0.8577, 0.637, 0.8557], ["O", 0.9805, 0.9791, 0.9635], ["O", 0.8369, 0.6515, 0.7916], ["O", 0.3994, 0.2222, 0.6968], ["O", 0.8094, 0.059, 0.6836], ["O", 0.5008, 0.4906, 0.634], ["O", 0.4223, 0.8337, 0.836], ["Ta", 0.0858, 0.6999, 0.7218], ["O", 0.0698, 0.3796, 0.7821], ["O", 0.8291, 0.6646, 0.6343], ["Y", 0.1851, 0.0106, 0.6706], ["O", 0.9589, 0.9619, 0.8989], ["O", 0.7973, 0.8472, 0.7384], ["O", 0.2134, 0.8647, 0.8687], ["O", 0.4379, 0.8414, 0.915], ["Ta", 0.0433, 0.0674, 0.8212], ["Ta", 0.8524, 0.8589, 0.9331], ["O", 0.6654, 0.8316, 0.6346], ["O", 0.1677, 0.858, 0.637], ["O", 0.3223, 0.6589, 0.9629], ["Ta", 0.5438, 0.8094, 0.8026], ["O", 0.4592, 0.1164, 0.8362], ["O", 0.9877, 0.1068, 0.7849], ["O", 0.1959, 0.3156, 0.8257], ["O", 0.722, 0.9154, 0.9152], ["O", 0.3395, 0.0238, 0.9126], ["O", 0.6866, 0.9763, 0.8193], ["Ta", 0.1764, 0.4808, 0.8162], ["O", 0.6773, 0.819, 0.9643], ["Y", 0.5081, 0.6927, 0.93], ["O", 0.7751, 0.3664, 0.7833], ["O", 0.5427, 0.876, 0.6907], ["O", 0.1758, 0.8314, 0.9671], ["O", 0.7095, 0.6672, 0.9178]]}, "definitions": "The barrier for holes is the channel's valence edge less the insulator's, and that for electrons is the insulator's conduction edge less the channel's. By our own rule, the glass's valence edge passes over one filled level for every 20 anions, which in oxides usually puts it 0.2 to 0.7 eV under the highest, and with nitrogen can put it further. Its conduction edge passes over up to as many empty levels that are spread over fewer than ten atoms.", "run_times": ["r²SCAN and HSE06 on the channel's crystal (8 atoms): 8 s on 16 vCPUs (Intel Xeon).", "melt, quench and vibrations of the glass with PET-MAD, 6 runs (96 atoms): 1,650 to 1,811 s each on 4 vCPUs (AMD EPYC).", "r²SCAN relaxation of the glass in the DFT code, 6 runs (96 atoms): 253 to 549 s each on 16 vCPUs (AMD EPYC, Intel Xeon).", "levels of the glass in the DFT code, once with HSE06 and twice with dielectric-dependent PBE0, 6 runs (96 atoms): 205 to 773 s each on 16 vCPUs (AMD EPYC, Intel Xeon).", "melt and quench of the insulator on the channel with PET-MAD, 10 runs (276 atoms): 785 to 1,964 s each on 16 vCPUs (AMD EPYC, Intel Xeon).", "r²SCAN relaxation of the stack in the DFT code, 10 runs (372 atoms): 167 to 410 s each on 16 vCPUs (AMD EPYC, Intel Xeon)."]}